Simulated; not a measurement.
{"formula": "Fe3Ni3Ir2", "space_group": "Immm", "property": "altermagnetism and spin splitting", "method": {"name": "r²SCAN", "program": "dft", "known_error": "Its classing of a given order agreed with a second analysis for all 137 antiferromagnets in our tests, so it is as sure as the calculated order and structure."}, "notes": ["The values leave out spin–orbit coupling.", "The remaining notes are on the crystal's structure and ground state.", "r²SCAN puts the magnetic metals Cr, Fe and Co too low in energy beside many of their compounds, so one that has been made can seem unstable, most of all where that element is among its competing phases.", "r²SCAN can give a metal moments that are too large, or that the real one lacks, and can choose the wrong order."], "values": {"is_altermagnet": false, "largest_spin_moment_within_a_sphere_μB": 3.04}, "structure": {"cell": {"a": 3.739, "b": 3.721, "c": 13.944}, "sites": [["Fe", "2a", 0, 0, 0], ["Fe", "4j", 0.5, 0, 0.1215], ["Ni", "2c", 0.5, 0.5, 0], ["Ni", "4j", 0.5, 0, 0.3798], ["Ir", "4i", 0, 0, 0.2501]], "relaxed_in": "r²SCAN", "starting_structure": "a calculated one from the Alexandria database"}, "ground_state": {"method": "r²SCAN", "program": "dft", "energy_above_hull_meV_per_atom": 106, "magnetic_order": "antiferromagnetic"}, "notes_on_the_results": {"notes": ["In the calculated order, spins are parallel out to 3.39 Å, and opposed in all of the Fe2–Ni2 pairs at 3.60 Å and in none of the Fe1–Fe1 pairs at 3.72 Å. An element's sites are numbered as they come in the structure. The real crystal's pattern can be another.", "It isn't an altermagnet, since a translation takes one spin's atoms to the other's, which makes the two spins' bands the same at every k-point. None of the orders that were searched is one."]}}